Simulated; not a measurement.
{"formula": "Pd3Au2Ga8", "space_group": "Cmmm", "property": "orbital make-up of the electronic states", "method": {"name": "r²SCAN, with Löwdin's projections of the states", "program": "our DFT code", "known_error": "In our tests on 61 crystals, our DFT code and VASP agreed within 0.05 eV on a centre and 1 point on a share nine times in ten, but another choice of orbitals often changes a share by 10 to 60% of itself, and typically moves a centre by 0.1 eV, or by 0.3 for an early metal's d and 0.7 for a metal's p."}, "notes": ["Our DFT code projects the states on free atoms' orbitals, made orthogonal by Löwdin's method, and our own script averages over energy, so counts and shares are approximate.", "A shell's centre is the mean energy of the middle 80% of its filled states, over all its element's atoms, and its marks are the means around their 10% and 90% points. Its count includes its share of the bonds, so a formally empty shell has one too.", "Energies are from the Fermi level, and states are counted down to −12 eV, or −17 for Ga 4s and Ga 4p. A shell may have gaps between its marks, so its centre is a mean and needn't be a level. Weight in a distant band can pull a mark far out, and the centre too.", "Densities of states are of both spins, and are converged to about 5%, except beside narrow peaks and in dips. Those at the Fermi level are averaged over about 0.1 eV, so beside a steep edge they take in its tail.", "The rest of the states lies in shells that aren't named, such as most elements' outer s, or in no orbital, as between the atoms. Most metals' empty p shells aren't projected on, so their neighbours' counts and shares take in part of that weight.", "These states are calculated without spin–orbit coupling, which would split Au 5d."], "structure": {"cell": {"a": 8.501, "b": 12.487, "c": 4.239}, "sites": [["Pd", "2a", 0, 0, 0], ["Pd", "4h", 0.2451, 0, 0.5], ["Au", "4i", 0, 0.2553, 0], ["Ga", "4j", 0, 0.1315, 0.5], ["Ga", "4j", 0, 0.3853, 0.5], ["Ga", "8p", 0.2442, 0.3771, 0]], "relaxed_in": "r²SCAN", "starting_structure": "a calculated one from the Alexandria database"}, "values": {"filled_shells": {"Pd 4d": {"electrons_per_atom": 9.3, "centre_eV": -3.87, "lower_mark_eV": -5.8, "upper_mark_eV": -2.2}, "Au 5d": {"electrons_per_atom": 9.5, "centre_eV": -5.8, "lower_mark_eV": -7.3, "upper_mark_eV": -4.1}, "Ga 4s": {"electrons_per_atom": 1.2, "centre_eV": -6.58, "lower_mark_eV": -9.7, "upper_mark_eV": -1.2}, "Ga 4p": {"electrons_per_atom": 2.0, "centre_eV": -4.03, "lower_mark_eV": -8.4, "upper_mark_eV": -0.7}}, "states_at_the_fermi_level_per_eV_per_atom": 0.29, "mean_states_per_eV_per_atom_in_ranges_from_the_fermi_level": {"−1.5 to 0 eV": 0.33, "−0.3 to 0 eV": 0.31, "0 to 0.3 eV": 0.29, "0 to 1.5 eV": 0.3}, "shares_at_the_fermi_level_percent": {"Ga 4p": 58, "Pd 4d": 17, "Ga 4s": 15, "Au 5d": 4, "the rest": 7}, "states_at_the_fermi_level_per_eV_per_atom_of_its_element": {"Pd 4d": 0.21, "Au 5d": 0.071, "Ga 4s": 0.068, "Ga 4p": 0.27}}, "ground_state": {"method": "r²SCAN", "program": "our DFT code", "energy_above_hull_meV_per_atom": 56, "magnetic_order": "none"}, "notes_on_the_results": {"notes": ["Within 1.5 eV of the Fermi level the density of states, per eV and atom and averaged over about 0.1 eV, is highest (0.37) at −0.80 eV. Within 1.5 eV of the Fermi level it is lowest (0.27) at +0.80 eV."]}, "run_times": {"this_property": ["Our DFT code, r²SCAN single point with density of states (13 atoms, 225 k-points, 1,600-point k-mesh for the density of states): 30 s on 16 vCPUs (AMD EPYC)."]}}